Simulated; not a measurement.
{"formula": "In8Bi", "space_group": "I4/mmm", "property": "optical response and colour of a metal", "method": {"name": "r²SCAN", "program": "dft", "known_error": "In our tests on 21 metals, its reflectance near 633 nm missed the measured one by 4 percentage points in the median, but by 19 to 28 in copper, TiN and AuAl₂, and in an earlier test by 38 in VN."}, "notes": ["The spectrum is that of independent particles, without local fields or spin–orbit coupling. The free electrons' damping isn't calculated, but taken as 0.1 eV. The transitions between bands are smeared by 0.1 eV, and their lifetimes, which would smooth peaks and dips, are left out.", "A reflectance is a flat surface's at normal incidence, and the colour is that of its mirror reflection in daylight. They and ε are means over polarisations. The film is free-standing and has that mean ε, and the sunlight is AM1.5G. The sphere is far smaller than the wavelength, and a value for a range is a mean over photon energy. The dip is the lowest clear local minimum from 390 to 750 nm, and its place is only rough.", "The lowest plasmon is taken as the first energy at which ε₁ rises through zero with an ε₂ under 2, or under 5 if that zero is sharp. The strongest peak of energy loss can lie far higher. Over 8 eV ε₁ often grazes zero, so the plasmon can be many eV wide, and another zero could have counted. Its energy hasn't been tested against measurement."], "values": {"unscreened_plasma_energy_of_free_electrons_eV": 7.76, "least_unscreened_plasma_energy_over_polarisations_eV": 7.64, "polarisation_of_plasmon_and_onset": "none, as they are those of the mean ε", "lowest_plasmon_eV": 11.11, "interband_onset_eV": null, "reflectance_percent": {"450 nm": 83, "550 nm": 85, "633 nm": 86, "650 nm": 85}, "permittivity_at_633_nm": {"ε1": -37, "ε2": 21}, "dip_in_reflectance": {"wavelength_nm": 480, "reflectance_percent": 82}, "interband_ε2": {"0.5 eV": 130, "0.75 eV": 75, "1 eV": 65, "1.25 eV": 40, "1.5 eV": 33, "2 eV": 19, "3 eV": 7.3, "5 eV": 1.3}, "plasmonic_quality_−ε1/ε2_at_633_nm": 1.7, "colour_CIELAB": {"L*": 94, "a*": 1, "b*": 1, "C*": 1}, "sunlight_absorbed_by_an_opaque_piece_percent": 14, "daylight_through_a_10_nm_film_percent": 15, "width_of_hyperbolic_range_eV": 0.0, "absorption_of_a_small_sphere_in_water_um2_per_um3": {"400 to 700 nm": 5.6, "700 to 1350 nm": 1.5}, "mean_interband_ε2_from_800_to_2500_nm": 63}, "structure": {"cell": {"a": 9.547, "c": 5.398}, "sites": [["In", "8h", 0.333, 0.333, 0], ["In", "8i", 0.3377, 0, 0], ["Bi", "2a", 0, 0, 0]], "relaxed_in": "r²SCAN", "starting_structure": "a calculated one from the Alexandria database"}, "ground_state": {"method": "r²SCAN", "program": "dft", "energy_above_hull_meV_per_atom": 58, "magnetic_order": "none"}, "notes_on_the_results": {"notes": ["The free electrons' plasma energy is 7.76 eV (7.6 across c and 8.0 along c). With the transitions between bands, the lowest plasmon lies at 11.11 eV, where the mean ε₁ rises through zero and ε₂, with the free electrons' part, is 0.15.", "The mean ε₂ of the transitions between bands is already over 1 at 0.3 eV, the lowest energy that is looked at, so no onset is given. A clear window, in which it stays under 1 just above the plasmon, is looked for only where the plasmon lies under 5 eV.", "At 633 nm, depending on the polarisation, it reflects 87% across c and 83% along c, a contrast of 3 points by the unrounded values.", "The absorption of a small sphere of it in water has no strong, clear peak between 0.5 and 5 eV, but rises to 78 μm² per μm³ by 5 eV. The sphere's plasmon needs ε₁ near −3.5 and a small ε₂."]}, "run_times": {"this_property": ["r²SCAN single point with independent-particle optics (9 atoms, 256 k-points, 128-point k-mesh for the optics, 130 bands, k·p interpolation between the k-points): 92 s on 4 vCPUs (AMD EPYC)."]}}